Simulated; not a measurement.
{"formula": "Cu2SbSe4", "space_group": "P-42m", "property": "relaxed structure and formation energy", "method": {"name": "r²SCAN", "program": "dft", "known_error": "On compounds other than oxides and halides in our tests, it missed measured formation enthalpies by 0.06 eV per atom and volumes by 1.6% on average. Its competing phases and elements may have used any of our builds. Put on one zero, their energies agreed within 0.13 meV per atom in nine of ten, but about one magnetic run in fifty ended in another state."}, "notes": ["A learned potential took the relaxation's first steps, and DFT finished it. No distortion of lower symmetry was looked for, except any that an order of spins or orbitals brings, so the crystal may be unstable against one.", "The values with spin–orbit coupling rest on a further run, with no atom moved. All the others leave it out.", "The hull is built from a list of measured and predicted phases of these elements, in the same method. Most of those were relaxed by a learned potential and then loosely by DFT, which in a few left the potential's cell as it was.", "In our tests the cohesive energies of 22 transition metals missed by 0.4 eV per atom on average, and a compound carries its elements' errors in proportion.", "The states at the Fermi level are averaged over about 0.1 eV.", "The formation energy is relative to fcc Cu, rhombohedral Sb and trigonal Se.", "Our list of phases has no other structure of this formula, so none was compared."], "structure": {"cell": {"a": 5.609, "c": 5.378}, "sites": [["Cu", "2e", 0.5, 0, 0], ["Sb", "1b", 0.5, 0.5, 0.5], ["Se", "4n", 0.2292, 0.2292, 0.2455]], "relaxed_in": "r²SCAN", "before_relaxation": {"source": "a calculated one from the Alexandria database", "space_group": "P-42m", "cell": {"a": 5.657, "c": 5.434}, "sites": [["Cu", "2e", 0.5, 0, 0], ["Sb", "1b", 0.5, 0.5, 0.5], ["Se", "4n", 0.2264, 0.2264, 0.245]]}}, "values": {"formation_energy_eV_per_atom": -0.154, "energy_above_hull_meV_per_atom": 65, "cohesive_energy_eV_per_atom": 3.07, "band_gap_eV": 0.0, "states_at_fermi_level_per_eV_per_atom": 0.84, "unenhanced_sommerfeld_coefficient_mJ_per_K2_per_mol_of_atoms": 1.98, "density_g_per_cm3": 5.54, "volume_Å3_per_atom": 24.17, "magnetic_order": "none", "formation_energy_with_spin_orbit_eV_per_atom": -0.153, "band_gap_with_spin_orbit_eV": 0.0, "states_at_fermi_level_with_spin_orbit_per_eV_per_atom": 0.84, "dimensions_of_bonding": 3, "is_polar": false, "nearest_neighbours_Å": {"Cu–Se": 2.39, "Sb–Se": 2.55}, "neighbours": {"Cu": "4 Se at 2.39 Å [CuSe₄ tetrahedron, angles 101 to 115°]", "Sb": "4 Se at 2.55 Å [SbSe₄ tetrahedron, angles 107 to 115°]", "Se": "2 Cu at 2.39 Å and 1 Sb at 2.55 Å"}, "shortest_distances_of_other_pairs_Å": {"Cu–Sb": 3.89, "Cu–Cu": 3.97}, "lowest_mixture_of_other_formulas": [{"formula": "CuSe", "space_group": "P-3m1", "share_of_atoms": 0.571, "formation_energy_eV_per_atom": -0.203, "structure_is_from": "our own calculations"}, {"formula": "Sb2Se3", "space_group": "Pnma", "share_of_atoms": 0.357, "formation_energy_eV_per_atom": -0.287, "structure_is_from": "the Materials Project"}, {"formula": "Se", "share_of_atoms": 0.071}], "energy_above_that_mixture_meV_per_atom": 65}, "notes_on_the_results": {"notes": ["Through its 4 Se, Cu shares corners with 4 Cu (Cu–Se–Cu 112°) and 4 Sb. Through its 4 Se, Sb shares corners with 8 Cu.", "No lower state came from starting with parallel or opposed spins."]}, "run_times": {"relaxation_and_ground_state": ["The learned potential PET-MAD, first guess at the structure, which DFT may not use (7 atoms): 15 s on 4 vCPUs (Intel Xeon).", "r²SCAN single point, 11 runs: from 5 s (7 atoms, 200 k-points, light settings) to 30 s (14 atoms, 100 k-points, spin-polarised, light settings) on 4 vCPUs, summing to 2.9 min.", "r²SCAN single point, 2 runs (14 atoms, spin-polarised, light settings): 14 s (5×5×5 k-mesh) and 21 s (128 k-points) on 16 vCPUs (Intel Xeon).", "r²SCAN relaxation (7 atoms, 250 k-points, 6 steps): 14 s on 4 vCPUs (AMD EPYC).", "r²SCAN single point with band energies (7 atoms, 250 k-points, bands at 128 k-points): 23 s on 4 vCPUs (AMD EPYC).", "r²SCAN single point with density of states (7 atoms, 108 k-points, 864-point k-mesh for the density of states): 14 s on 4 vCPUs (AMD EPYC).", "r²SCAN+SOC single point with density of states (7 atoms, 108 k-points, 864-point k-mesh for the density of states): 16 s on 16 vCPUs (AMD EPYC).", "Together these used 30 vCPU-minutes."]}}